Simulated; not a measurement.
{"formula": "SnS", "space_group": "Fm-3m", "property": "band gap", "method": {"name": "HSE06, without phonons or spin–orbit coupling, but for the values that name the coupling", "program": "dft", "known_error": "In our tests HSE06 closed several narrow gaps, of up to 0.3 eV, and an optical one of 0.75 eV. A zero can also be false where the real crystal has a lower symmetry."}, "notes": ["The calculation keeps the crystal's symmetry, so it could miss a gap that needs orbitals or charges to order, or atoms to pair.", "The change that spin–orbit coupling makes to the gap is from HSE06 made self-consistent with it.", "A gap that the coupling opens usually lies between inverted bands.", "The remaining notes are on the crystal's structure and ground state.", "The ground state's two gaps alone don't show whether spin–orbit coupling has inverted the bands."], "caution": "The crystal's structure or ground state is in some doubt; see the notes after the results.", "values": {"band_gap_eV": 0.0, "band_gap_with_spin_orbit_eV": 0.14}, "measured": ["Measured on SnS (alpha-SnS, orthorhombic Pnma): band gap 1.05 eV.", "Measured on SnS (orthorhombic, Pnma): band gap 1.08 eV."], "structure": {"cell": {"a": 5.811}, "sites": [["Sn", "4a", 0, 0, 0], ["S", "4b", 0.5, 0.5, 0.5]], "relaxed_in": "r²SCAN", "starting_structure": "a calculated one from the Materials Project"}, "ground_state": {"method": "r²SCAN", "program": "dft", "energy_above_hull_meV_per_atom": 96, "band_gap_eV": 0.0, "band_gap_with_spin_orbit_eV": 0.15, "magnetic_order": "none"}, "notes_on_the_results": {"notes": ["The bands touch, cross or nearly do, so any gap is under 0.05 eV.", "The band edges aren't followed once the gap has closed, so how far the bands overlap or have crossed is unknown.", "The remaining notes are on the crystal's structure and ground state.", "The crystal lies 96 meV per atom above another structure of this formula, a measured one (COD 8104281) in space group Pnma.", "The ground state's bands, in r²SCAN, touch or overlap only slightly, and that functional can close a real gap."]}, "run_times": {"this_property": ["HSE06 single point with band energies, 2 runs (2 atoms, 7×7×7 k-mesh): 8 s (bands at 1 k-point) and 38 s (bands at 14 k-points) on 16 vCPUs (AMD EPYC).", "HSE06+SOC single point with band energies, 4 runs (2 atoms, 7×7×7 k-mesh): from 36 s (bands at 2 k-points) to 3.1 min (bands at 15 k-points) on 16 vCPUs (AMD EPYC), summing to 8.9 min.", "Together these used 2.6 vCPU-hours."]}}